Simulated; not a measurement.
{"formula": "La3Co2Si2N3", "space_group": "I4/mmm", "property": "optical response and colour of a metal", "method": {"name": "r²SCAN", "program": "dft", "known_error": "In our tests on 21 metals, its reflectance near 633 nm missed the measured one by 4 percentage points in the median, but by 19 to 28 in copper, TiN and AuAl₂, and in an earlier test by 38 in VN."}, "notes": ["The spectrum is that of independent particles, without local fields or spin–orbit coupling. The free electrons' damping isn't calculated, but taken as 0.1 eV. The transitions between bands are smeared by 0.1 eV, and their lifetimes, which would smooth peaks and dips, are left out.", "A reflectance is a flat surface's at normal incidence, and the colour is that of its mirror reflection in daylight. They and ε are means over polarisations. The film is free-standing and has that mean ε, and the sunlight is AM1.5G. The sphere is far smaller than the wavelength, and a value for a range is a mean over photon energy.", "r²SCAN misplaces the f levels of La, so the transitions from or to them are unreliable.", "The lowest plasmon is taken as the first energy at which ε₁ rises through zero with an ε₂ under 2, or under 5 if that zero is sharp. The strongest peak of energy loss can lie far higher. Over 8 eV ε₁ often grazes zero, so the plasmon can be many eV wide, and another zero could have counted. Its energy hasn't been tested against measurement."], "structure": {"cell": {"a": 3.81, "c": 21.779}, "sites": [["La", "2a", 0, 0, 0], ["La", "4e", 0, 0, 0.3787], ["Co", "4d", 0, 0.5, 0.25], ["Si", "4e", 0, 0, 0.1959], ["N", "2b", 0, 0, 0.5], ["N", "4e", 0, 0, 0.1145]], "relaxed_in": "r²SCAN", "starting_structure": "a calculated one, made by putting other elements into a structure from the Materials Project or the Crystallography Open Database and relaxing it with the learned potential PET-OMat"}, "values": {"unscreened_plasma_energy_of_free_electrons_eV": 2.71, "least_unscreened_plasma_energy_over_polarisations_eV": 1.81, "polarisation_of_plasmon_and_onset": "across c", "lowest_plasmon_eV": 12.59, "interband_onset_eV": null, "reflectance_percent": {"450 nm": 31, "550 nm": 34, "633 nm": 36, "650 nm": 35}, "permittivity_at_633_nm": {"ε1": 8.2, "ε2": 9.8}, "interband_ε2": {"0.5 eV": 7.3, "0.75 eV": 12, "1 eV": 9.3, "1.25 eV": 4.8, "1.5 eV": 5.6, "2 eV": 9.9, "3 eV": 7.7, "5 eV": 5.8}, "colour_CIELAB": {"L*": 65, "a*": 1, "b*": 4, "C*": 4}, "sunlight_absorbed_by_an_opaque_piece_percent": 65, "daylight_through_a_10_nm_film_percent": 43, "width_of_hyperbolic_range_eV": 0.0, "absorption_of_a_small_sphere_in_water_um2_per_um3": {"400 to 700 nm": 14, "700 to 1350 nm": 7.6}, "mean_interband_ε2_from_800_to_2500_nm": 8.0}, "ground_state": {"method": "r²SCAN", "program": "dft", "energy_above_hull_meV_per_atom": 0, "magnetic_order": "none"}, "notes_on_the_results": {"notes": ["The free electrons' plasma energy is 2.71 eV (3.1 across c and 1.8 along c). The plasmon is given for light polarised across c, where the crystal conducts best. That polarisation's ε₁ first rises through zero at 1.17 eV, but with an ε₂ of 4.8 that is too damped to count as a plasmon. With such a loss a zero counts only if its width is under a fifth of its energy, and this one's width is 0.39 eV. The lowest zero that is sharp, or has little loss, is the plasmon at 12.59 eV.", "Up to 8 eV, the mean ε₂ of the transitions between bands has local peaks of 12 at 0.8 eV and 9.9 at 2.0 eV. For light polarised across c, the ε₂ of the transitions between bands is already over 1 at 0.3 eV, the lowest energy that is looked at, so no onset is given. A clear window, in which it stays under 1 just above the plasmon, is looked for only where the plasmon lies under 5 eV.", "At 633 nm, depending on the polarisation, it reflects 34% across c and 40% along c, a contrast of 7 points by the unrounded values.", "Between 0.5 and 5 eV, a small sphere of it in water absorbs with its most prominent peak at 1.13 eV, where its cross-section for each volume is 13 μm² per μm³ and ε is −0.89 + 5.6i for the polarisation that absorbs most. By 5 eV that cross-section has risen further, to 34. The sphere's plasmon needs ε₁ near −3.5 and a small ε₂.", "From 0.43 eV to 1.16 eV, ε₁ is negative for one polarisation and positive for another, and that is the widest of several such stretches. But to count as hyperbolic it has to be larger in size than ε₂ in both, and no such range is 0.05 eV wide. Within that stretch it comes nearest at 0.49 eV, where ε is −17 + 17i across c and 5.9 + 5.2i along c."]}, "run_times": {"this_property": ["r²SCAN single point with independent-particle optics (10 atoms, 400 k-points, 100-point k-mesh for the optics, 141 bands, k·p interpolation between the k-points): 65 s on 4 vCPUs (AMD EPYC)."]}}